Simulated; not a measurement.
{"formula": "CaV4O10", "space_group": "Pmm2", "property": "relaxed structure and formation energy", "method": {"name": "r²SCAN", "program": "dft", "known_error": "On oxides and halides in our tests, it missed measured formation enthalpies by 0.07 eV per atom and volumes by 1% on average. Its competing phases and elements may have used any of our builds. Put on one zero, their energies agreed within 0.13 meV per atom in nine of ten, but about one magnetic run in fifty ended in another state."}, "notes": ["The hull is built from a list of measured and predicted phases of these elements, in the same method. Most of those were relaxed by a learned potential and then loosely by DFT, which in a few left the potential's cell as it was.", "In our tests the cohesive energies of 22 transition metals missed by 0.4 eV per atom on average, and a compound carries its elements' errors in proportion.", "The states at the Fermi level are averaged over about 0.1 eV.", "A label such as V1 counts that element's sites, in the structure's order.", "The formation energy is relative to fcc Ca, bcc V and O₂ molecules.", "Without a U, r²SCAN can turn an insulating oxide or halide with moments into a metal.", "r²SCAN can give a metal moments that are too large, or that the real one lacks, and can choose the wrong order."], "caution": "Some of these results are doubtful; see the notes after them.", "values": {"formation_energy_eV_per_atom": -2.705, "energy_above_hull_meV_per_atom": 41, "cohesive_energy_eV_per_atom": 5.98, "band_gap_eV": 0.0, "states_at_fermi_level_per_eV_per_atom": 0.21, "unenhanced_sommerfeld_coefficient_mJ_per_K2_per_mol_of_atoms": 0.51, "density_g_per_cm3": 3.48, "volume_Å3_per_atom": 12.83, "magnetic_order": "ferromagnetic", "kind_of_order_is_decided_in_this_method": false, "net_moment_μB_per_formula_unit": 2.0, "dimensions_of_bonding": 3, "is_polar": true, "nearest_neighbours_Å": {"V–O": 1.58, "Ca–O": 2.33}, "neighbours": {"Ca": "8 O (2 at 2.33, 4 at 2.49 and 2 at 2.50 Å)", "V1 and V2": "5 O (1 at 1.58 to 1.64 and 4 at 1.77 to 2.05 Å) [VO₅ square pyramid]", "O1": "2 V at 1.77 Å (150° apart)", "O2": "2 V at 1.89 Å (136° apart) and 2 Ca at 2.33 Å", "O3": "3 V (2 at 1.91 and 1 at 2.05 Å) and 1 Ca at 2.50 Å", "O4": "1 V at 1.58 Å", "O5": "1 V at 1.64 Å and 2 Ca at 2.49 Å", "O6": "3 V (2 at 1.91 and 1 at 1.94 Å)"}, "shortest_distances_of_other_pairs_Å": {"V–V": 3.04, "Ca–V": 3.33, "Ca–Ca": 3.59}, "lowest_mixture_of_other_formulas": [{"formula": "V6O13", "space_group": "C2/m", "share_of_atoms": 0.633, "formation_energy_eV_per_atom": -2.591, "structure_is_from": "the Materials Project"}, {"formula": "Ca2V2O7", "space_group": "P-1", "share_of_atoms": 0.367, "formation_energy_eV_per_atom": -3.016, "structure_is_from": "the Materials Project"}], "energy_above_that_mixture_meV_per_atom": 41}, "structure": {"cell": {"a": 3.586, "b": 11.289, "c": 4.754}, "sites": [["Ca", "1a", 0, 0, 0], ["V", "2g", 0, 0.3487, 0.2219], ["V", "2h", 0.5, 0.1553, 0.4606], ["O", "1b", 0, 0.5, 0.318], ["O", "1c", 0.5, 0, 0.313], ["O", "2g", 0, 0.1729, 0.3285], ["O", "2g", 0, 0.3471, 0.8902], ["O", "2h", 0.5, 0.1274, 0.7996], ["O", "2h", 0.5, 0.3191, 0.3407]], "relaxed_in": "r²SCAN", "before_relaxation": {"source": "a calculated one from the Alexandria database", "space_group": "Amm2", "cell": {"a": 11.368, "b": 3.71, "c": 11.231}, "sites": [["Ca", "2a", 0, 0, 0], ["V", "4c", 0.1538, 0, 0.3014], ["V", "4c", 0.3512, 0, 0.8928], ["O", "2a", 0, 0, 0.3854], ["O", "2b", 0.5, 0, 0.8342], ["O", "4c", 0.1319, 0, 0.1547], ["O", "4c", 0.1768, 0, 0.8609], ["O", "4c", 0.3212, 0, 0.3503], ["O", "4c", 0.3653, 0, 0.0347]]}}, "notes_on_the_results": {"notes": ["A learned potential took the first steps in at least one of the crystal's relaxations, and DFT finished the one that gave this structure. No distortion of lower symmetry was looked for, except any that an order of spins or orbitals brings, so the crystal may be unstable against one.", "Another state ties with parallel spins, which are shown by convention.", "In r²SCAN+U the crystal comes out antiferromagnetic instead.", "The crystal's relaxation began in space group Amm2 with 15 atoms in the primitive cell, and didn't keep that symmetry.", "Through its 8 O, Ca shares faces with 2 Ca, edges with 4 V, and corners with 6 V. Through its 5 O, V1 shares edges with 2 V, and corners with 1 Ca and 3 V (V–O–V 140 to 150°). Through its 5 O, V2 shares edges with 2 Ca and 2 V, and corners with 2 Ca and 3 V (V–O–V 136 to 140°).", "Learned potentials relaxed some other structures of this formula and put them higher, and DFT didn't calculate them, so one may still be lower. The nearest is in space group Amm2, and is estimated to lie about 50 meV per atom higher.", "The magnetic order is undecided, since the lowest states are too close to rank with confidence.", "Its Fermi level lies about 1.2 eV above a gap of about 1.3 eV, with 2 electrons between them for every 15 atoms, and about 0.2 eV below a gap of about 0.4 eV, with 1 hole between them for every 15 atoms."]}, "run_times": {"relaxation_and_ground_state": ["The learned potential PET-OMat, first guess at the structure, which DFT may not use (15 atoms): 9 s on 4 vCPUs (AMD EPYC).", "r²SCAN single point, 7 runs: from 13 s (15 atoms, 108 k-points, light settings) to 35 s (30 atoms, 24 k-points, spin-polarised) on 4 vCPUs (AMD EPYC), summing to 2.6 min.", "r²SCAN single point, 39 runs (spin-polarised): from 10 s (15 atoms, 180 k-points, light settings) to 2.2 min (30 atoms, 240 k-points) on 16 vCPUs, summing to 21 min.", "r²SCAN relaxation, 13 runs (spin-polarised): from 18 s (15 atoms, 180 k-points, 3 steps) to 3.6 min (30 atoms, 96 k-points, 9 steps) on 16 vCPUs (AMD EPYC), summing to 17 min.", "r²SCAN single point, 2 runs (30 atoms, spin-polarised, light settings): 27 s (54 k-points) and 62 s (81 k-points) on 16 vCPUs (AMD EPYC).", "r²SCAN single point, 30 runs (spin-polarised): from 23 s (15 atoms, 96 k-points, light settings) to 7.2 min (60 atoms, 32 k-points, light settings) on 4 vCPUs (Intel Xeon), summing to 92 min.", "r²SCAN single point, 3 runs (30 atoms, spin-polarised): from 3.6 min (520 k-points) to 5.4 min (576 k-points) on 16 vCPUs (Intel Xeon), summing to 14 min.", "r²SCAN relaxation, 4 runs (spin-polarised): from 52 s (15 atoms, 216 k-points, 2 steps) to 4.8 min (30 atoms, 48 k-points, 9 steps) on 4 vCPUs (Intel Xeon), summing to 13 min.", "r²SCAN single point with band energies, 2 runs (15 atoms, 480 k-points, spin-polarised): 2.8 min (bands at 19 k-points) and 5.1 min (bands at 225 k-points) on 4 vCPUs (Intel Xeon).", "Together these used 22 vCPU-hours."]}}